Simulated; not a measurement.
{"formula": "VMnRuGa", "space_group": "P4mm", "property": "electric field gradients and quadrupole couplings", "method": {"name": "r²SCAN", "program": "dft", "known_error": "In our tests on 74 crystals, none a known magnet or with a U, 83 quadrupole couplings lay typically 10% from the measured ones, but small ones can be far off, and in four salts with nearly degenerate d orbitals Fe's Mössbauer splittings were mostly 1.6 to 3 times too large."}, "notes": ["The gradients are for atoms at rest. Vzz is the tensor's principal value of largest size. A coupling is the size of eQVzz/h, for the isotope's tabulated quadrupole moment Q (Stone, IAEA, INDC(NDS)-0833, 2021).", "The gradients are those of the magnetic state, whose order, uneven filling of the orbitals or slight distortion can give a site a gradient or an asymmetry that the structure's symmetry forbids. Where it makes a site's atoms differ, the largest is given. An NQR line leaves out the hyperfine field of that order, which would split it.", "The remaining notes are on the crystal's structure and ground state.", "r²SCAN can give a metal moments that are too large, or that the real one lacks, and can choose the wrong order."], "caution": "Some of these results are doubtful; see the notes after them.", "values": {"sites": {"V": {"Vzz_1e21_V_per_m2": 1.26, "asymmetry": 0.0, "isotope": "51V", "quadrupole_coupling_size_MHz": 1.59, "highest_NQR_line_MHz": 0.34}, "Mn": {"Vzz_1e21_V_per_m2": -1.57, "asymmetry": 0.0, "isotope": "55Mn", "quadrupole_coupling_size_MHz": 12.6, "highest_NQR_line_MHz": 3.77}, "Ru": {"Vzz_1e21_V_per_m2": -6.77, "asymmetry": 0.0, "isotope": "101Ru", "quadrupole_coupling_size_MHz": 75.3, "highest_NQR_line_MHz": 22.6}, "Ga": {"Vzz_1e21_V_per_m2": -4.18, "asymmetry": 0.0, "Vzz_axis": "along c (towards a neighbouring V)", "isotope": "69Ga", "quadrupole_coupling_size_MHz": 17.3, "highest_NQR_line_MHz": 8.64}}}, "structure": {"cell": {"a": 3.103, "c": 5.657}, "sites": [["V", "1a", 0, 0, 0], ["Mn", "1b", 0.5, 0.5, 0.2423], ["Ru", "1b", 0.5, 0.5, 0.7432], ["Ga", "1a", 0, 0, 0.4968]], "relaxed_in": "r²SCAN", "starting_structure": "a calculated one from the Alexandria database"}, "ground_state": {"method": "r²SCAN", "program": "dft", "energy_above_hull_meV_per_atom": 95, "magnetic_order": "ferrimagnetic"}, "notes_on_the_results": {"notes": ["By Löwdin's projections, Ga's p orbital along the axis of Vzz holds 0.98 electrons, and the two across it 0.81 each on average. These counts move charge from anions to cations, so they compare only between sites with like neighbours, and to about 0.03 electron. In our tests an imbalance of under 0.2 electron followed the gradient poorly.", "At V, Mn and Ru, a coarser mesh of k-points may change the gradient by up to a quarter, or by 0.04 × 10²¹ V/m² where it is small."]}, "run_times": {"this_property": ["r²SCAN single point with electric field gradients, 2 runs (4 atoms, spin-polarised): 47 s (6,760 k-points) and 2.5 min (18,144 k-points) on 16 vCPUs (Intel Xeon).", "r²SCAN single point (4 atoms, 3,888 k-points, spin-polarised): 3.2 min on 4 vCPUs (Intel Xeon).", "Together these used 66 vCPU-minutes."]}}